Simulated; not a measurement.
{"series": "Scattering at NiAl(100), ending in Al, with one point defect in a cell", "what_changes": "the defect", "about": "These values are gathered from the members' own records, and the series may have further members that aren't given here. A pair of members is compared in the methods that have both. The methods disagree on it if two put it in opposite orders, each by more than any stated margin, and it's otherwise too close to tell if one is within that margin. Signs are counted likewise. A percentage is null where the mean size is within the margin. Agreement between methods doesn't show that they're right.", "quantities": [{"quantity": "drift_lost", "methods_and_checks": ["Plane-wave PAW DFT in the DFT code gave the probabilities with which the face reflects each Bloch state at the Fermi level of a half-infinite crystal into each other one. Boltzmann's equation then gave what that costs a current along the face, with the crystal's own band velocities and one mean free path for all states. Nothing is fitted. Structures were relaxed in r²SCAN (with rVV10 under a sheet), in cells about 1 nm wide, but for steps and ordered layers. A learned potential first relaxed any defects and roughness, and annealed or melted any cover that was laid at random, which may have ordered. All methods share those structures. Faces and their endings were chosen by their geometry, and not by their energies. drift_lost is 0 for a face that keeps every electron's velocity along it, and 1 for a diffuse one, and it passes 1 where electrons are turned back. One minus it is the specularity that gives a thick film the same resistivity under Fuchs' boundary condition on this crystal's own Fermi surface. That isn't the one that the free-electron formula would fit, nor the share that keeps its wavevector. The added resistivity times the thickness is for one such face on a film that is much thicker than the mean free path, and doesn't depend on that path. Both are means over the current's directions in the face, unless one is named. A point defect's cross-section is the rise in drift_lost over the flat bare face's, times the area for each defect. The atoms are frozen. Left out are roughness on scales beyond the cell, any conduction by surface states or by a covering layer itself, collisions while an electron lingers at the face, and a thin film's own quantised bands. This method missed its lab check. The main method differed from 14 measured rises in resistivity of thin single-crystal films, of 6 elemental metals, by a factor of 1.8 on average (all too low), with a guessed roughness or cover and the other face diffuse. In the one magnet it was over fourfold too low. It differed from 12 measured effects of covering or roughening a face by a factor of 2.0 on average, and on differences between one metal's covers did hardly better than predicting none. Nearly all of those measurements are from one laboratory. No compound has a firm check. Earlier calculations of scattering at faces missed too. For adsorbates in eight small cells, a cutoff of 570 eV, a thicker slab and a denser self-consistent mesh each moved drift_lost by at most 1.5%, four times the summed k-points by at most 3% (but one bare face's by 7%), and a deeper and finer relaxation by at most 6%. Cells 1.5 times as wide moved it by at most 3% for four rough faces and by +13% for an oxidised one, and raised four lone adsorbates' cross-sections by 0 to 23%. A smearing of 0.2 eV can itself change a face's reflections. Quantum wave packets, in tight-binding models fitted to DFT, were run on wide unrelaxed films 4 to 10 nm thick, with a lifetime of 15 fs. Their rise over the bulk's resistivity was the following multiple of this model's for the same finite film: 1.07 to 1.4 for rough Cu(111) and Cu(100), 1.4 to 1.6 for rough Rh(111), 1.6 to 2.4 for rough Mo(100), 0.8 to 0.9 for flat Cu(111), 1.2 to 1.3 for flat Rh(111), and 1.6 to 1.9 for flat Mo(100). On flat Cu(100) they gave a rise of 2 to 4%, where this model gives under 0.5%."], "members": [{"member": "flat and bare", "r²SCAN": 0.023, "PBEsol": 0.023}, {"member": "one adsorbed Al in the cell", "note": "It has one in each 131 Å².", "r²SCAN": 0.261, "PBEsol": 0.251, "LAK": 0.279}, {"member": "one adsorbed C in the cell", "note": "It has one in each 131 Å².", "r²SCAN": 0.434, "PBEsol": 0.42, "LAK": 0.44}, {"member": "one adsorbed Cl in the cell", "note": "It has one in each 131 Å².", "r²SCAN": 0.059, "PBEsol": 0.057, "LAK": 0.066}, {"member": "one adsorbed Co in the cell"}, {"member": "one adsorbed F in the cell", "note": "It has one in each 131 Å².", "r²SCAN": 0.062, "PBEsol": 0.062, "LAK": 0.072}, {"member": "one adsorbed H in the cell", "note": "It has one in each 131 Å².", "r²SCAN": 0.05, "PBEsol": 0.048, "LAK": 0.055}, {"member": "one adsorbed N in the cell", "note": "It has one in each 131 Å².", "r²SCAN": 0.388, "PBEsol": 0.384, "LAK": 0.393}, {"member": "one adsorbed Ni in the cell", "note": "It has one in each 131 Å².", "r²SCAN": 0.238, "PBEsol": 0.229, "LAK": 0.233}, {"member": "one adsorbed O in the cell", "note": "It has one in each 131 Å².", "r²SCAN": 0.236, "PBEsol": 0.235, "LAK": 0.251}, {"member": "one adsorbed Ru in the cell", "note": "It has one in each 131 Å².", "r²SCAN": 0.282, "PBEsol": 0.273, "LAK": 0.289}, {"member": "one adsorbed S in the cell", "note": "It has one in each 131 Å².", "r²SCAN": 0.193, "PBEsol": 0.191, "LAK": 0.186}, {"member": "one adsorbed Si in the cell", "note": "It has one in each 131 Å².", "r²SCAN": 0.216, "PBEsol": 0.206, "LAK": 0.232}, {"member": "one adsorbed Ta in the cell", "note": "It has one in each 131 Å².", "r²SCAN": 0.375, "PBEsol": 0.411, "LAK": 0.383}, {"member": "one adsorbed Ti in the cell", "note": "It has one in each 131 Å².", "r²SCAN": 0.335, "PBEsol": 0.364, "LAK": 0.341}, {"member": "one of its outermost Al atoms missing from the cell", "note": "It has one in each 131 Å².", "r²SCAN": 0.279, "PBEsol": 0.272, "LAK": 0.281}]}]}